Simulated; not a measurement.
{"formula": "Rb7NaZn2O6", "space_group": "P-1", "property": "elastic stiffness", "method": {"name": "r²SCAN, from the stresses under strains of about 1% with the atoms relaxed, at 0 K", "program": "dft", "known_error": "In our tests of r²SCAN on semiconductors and insulators without moments, the bulk modulus was typically 6% from the measured one (167 crystals), and the shear modulus 4%, mostly too high (57)."}, "notes": ["The constants are the independent ones, in Voigt's notation, with x along a and y in the plane of a and b.", "The first three moduli are a polycrystal's, as Hill's means of Reuss's and Voigt's bounds, and they give the sound speeds and the Debye temperature. The hydrostatic bulk modulus is a single crystal's, in the limit of zero pressure. The minimum conductivity is Cahill's estimate of what vibrations alone would carry in the same solid fully disordered, at high temperature, and isn't the crystal's.", "An elastically stable crystal can still have unstable vibrations.", "The remaining notes are on the crystal's structure and ground state.", "The gap of an oxide of Zn, Cd, In or tetravalent Sn in r²SCAN is often half the real one."], "values": {"bulk_modulus_GPa": 30.8, "shear_modulus_GPa": 11.7, "young_modulus_GPa": 31.1, "poisson_ratio": 0.33, "elastically_stable": true, "elastic_constants_GPa": {"C11": 50.6, "C12": 26.7, "C13": 24.3, "C22": 42.2, "C23": 20.3, "C33": 50.8, "C44": 12.8, "C55": 17.8, "C66": 9.4, "C14": 3.7, "C15": 4.7, "C16": 1.1, "C24": -1.0, "C25": -1.2, "C26": -5.5, "C34": 0.6, "C35": 2.8, "C36": -4.0, "C45": 1.2, "C46": -0.5, "C56": 0.7}, "density_g_per_cm3": 4.18, "hydrostatic_bulk_modulus_GPa": 29.8, "bulk_modulus_bounds_GPa": [29.8, 31.8], "shear_modulus_bounds_GPa": [10.5, 12.8], "universal_anisotropy_index": 1.1, "bulk_over_shear_modulus": 2.64, "young_moduli_along_x_y_z_GPa": [25.3, 22.2, 35.9], "linear_compressibilities_along_x_y_z_per_TPa": [5.39, 16.4, 11.8], "longitudinal_sound_speed_km_per_s": 3.33, "transverse_sound_speed_km_per_s": 1.67, "mean_sound_speed_km_per_s": 1.87, "debye_temperature_K": 202, "minimum_lattice_thermal_conductivity_W_per_m_K": 0.49}, "structure": {"cell": {"a": 7.088, "b": 9.402, "c": 11.204, "alpha": 105.83, "beta": 91.97, "gamma": 108.87}, "sites": [["Rb", "2i", 0.0137, 0.3774, 0.3149], ["Rb", "2i", 0.0264, 0.0173, 0.3162], ["Rb", "2i", 0.0634, 0.8391, 0.022], ["Rb", "2i", 0.2854, 0.563, 0.0896], ["Rb", "2i", 0.4517, 0.1651, 0.5972], ["Rb", "2i", 0.4653, 0.9839, 0.8141], ["Rb", "2i", 0.473, 0.6346, 0.6313], ["Na", "2i", 0.1966, 0.3869, 0.7834], ["Zn", "2i", 0.0814, 0.7533, 0.438], ["Zn", "2i", 0.4115, 0.2528, 0.0584], ["O", "2i", 0.1537, 0.7461, 0.2748], ["O", "2i", 0.1986, 0.3272, 0.5531], ["O", "2i", 0.2224, 0.1778, 0.162], ["O", "2i", 0.2715, 0.8364, 0.5831], ["O", "2i", 0.3099, 0.6723, 0.8786], ["O", "2i", 0.3189, 0.2479, 0.8946]], "relaxed_in": "r²SCAN", "starting_structure": "a calculated one from the Materials Project"}, "ground_state": {"method": "r²SCAN", "program": "dft", "energy_above_hull_meV_per_atom": 1, "magnetic_order": "none"}, "run_times": {"this_property": ["r²SCAN relaxation in a fixed cell for the elastic constants, 13 runs (32 atoms, 36 k-points): from 25 s (3 steps) to 53 s (5 steps) on 16 vCPUs, summing to 7.8 min."]}}